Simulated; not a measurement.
{"formula": "Rb2LaScS4", "space_group": "P2/m", "property": "relaxed structure and formation energy", "method": {"name": "r²SCAN+rVV10", "program": "dft"}, "notes": ["A learned potential took the relaxation's first steps, and DFT finished it. No distortion of lower symmetry was looked for, except any that an order of spins or orbitals brings, so the crystal may be unstable against one.", "The hull is built from a list of measured and predicted phases of these elements, in the same method. Most of those were relaxed by a learned potential and then loosely by DFT, which in a few left the potential's cell as it was.", "In our tests the cohesive energies of 22 transition metals missed by 0.4 eV per atom on average, and a compound carries its elements' errors in proportion.", "A label such as Rb1 counts that element's sites, in the structure's order.", "The formation energy is relative to bcc Rb, double hcp La, hcp Sc (ferromagnetic in r²SCAN+rVV10, unlike the real metal; the moments lower that metal by about 40 meV per Sc atom) and orthorhombic S₈.", "Our list of phases has no other structure of this formula, so none was compared.", "The gap in r²SCAN+rVV10 is typically 20 to 30% too narrow, by our tests."], "values": {"formation_energy_eV_per_atom": -2.064, "energy_above_hull_meV_per_atom": 43, "cohesive_energy_eV_per_atom": 4.87, "band_gap_eV": 2.33, "gap_is_direct": true, "least_direct_gap_eV": 2.33, "density_g_per_cm3": 3.68, "volume_Å3_per_atom": 27.24, "magnetic_order": "none", "dimensions_of_bonding": 3, "is_polar": false, "nearest_neighbours_Å": {"Sc–S": 2.63, "La–S": 2.86, "Rb–S": 3.24}, "neighbours": {"Rb1": "6 S (4 at 3.39 and 2 at 3.42 Å) [RbS₆ octahedron, angles 74 to 106°]", "Rb2": "6 S at 3.24 Å", "La": "6 S (4 at 2.86 and 2 at 2.87 Å) [LaS₆ octahedron, angles 81 to 99°]", "Sc": "6 S (2 at 2.63 and 4 at 2.69 Å) [ScS₆ octahedron, angles 82 to 98°]", "S1": "1 Sc at 2.63 Å, 2 La at 2.86 Å and 3 Rb (2 at 3.24 and 1 at 3.42 Å)", "S2": "2 Sc at 2.69 Å, 1 La at 2.87 Å and 3 Rb (1 at 3.24 and 2 at 3.39 Å)"}, "lowest_mixture_of_other_formulas": [{"formula": "RbLaS2", "space_group": "R-3m", "share_of_atoms": 0.5, "formation_energy_eV_per_atom": -2.191, "structure_is_from": "the Materials Project"}, {"formula": "RbScS2", "space_group": "R-3m", "share_of_atoms": 0.5, "formation_energy_eV_per_atom": -2.024}], "energy_above_that_mixture_meV_per_atom": 43}, "structure": {"cell": {"a": 7.057, "b": 4.069, "c": 7.941, "beta": 107.07}, "sites": [["Rb", "1a", 0, 0, 0], ["Rb", "1e", 0.5, 0.5, 0], ["La", "1f", 0, 0.5, 0.5], ["Sc", "1g", 0.5, 0, 0.5], ["S", "2m", 0.2566, 0, 0.696], ["S", "2n", 0.2909, 0.5, 0.3122]], "relaxed_in": "r²SCAN+rVV10", "before_relaxation": {"source": "a calculated one from the Alexandria database", "space_group": "P2/m", "cell": {"a": 7.103, "b": 4.107, "c": 8.018, "beta": 107.08}, "sites": [["Rb", "1a", 0, 0, 0], ["Rb", "1e", 0.5, 0.5, 0], ["La", "1f", 0, 0.5, 0.5], ["Sc", "1g", 0.5, 0, 0.5], ["S", "2m", 0.255, 0, 0.6933], ["S", "2n", 0.2909, 0.5, 0.3141]]}}, "notes_on_the_results": {"notes": ["Through its 6 S, La shares edges with 2 La and 4 Sc. Through its 6 S, Sc shares edges with 4 La and 2 Sc. That count leaves out Rb.", "No moments survive from a start with parallel spins.", "The band gap is direct, at Γ. The conduction bands are as low at the zone-boundary point k = (0.5, 0.5, −0.5), to within 0.01 eV. Here k is in the reciprocal axes of the conventional cell."], "on_the_method": {"known_error": "On compounds with a large volume per atom in our tests, it missed measured formation enthalpies by 0.06 eV per atom and volumes by 1.7% on average. Its competing phases and elements may have used any of our builds. Put on one zero, their energies agreed within 0.13 meV per atom in nine of ten, but about one magnetic run in fifty ended in another state."}}, "run_times": {"relaxation_and_ground_state": ["The learned potential PET-MAD, first guess at the structure, which DFT may not use (8 atoms): 16 s on 4 vCPUs (AMD EPYC).", "r²SCAN+rVV10 single point, 2 runs (8 atoms): 20 s (48 k-points, spin-polarised) and 21 s (168 k-points) on 4 vCPUs (Intel Xeon).", "r²SCAN+rVV10 relaxation (8 atoms, 48 k-points, 5 steps): 20 s on 4 vCPUs (Intel Xeon).", "r²SCAN+rVV10 single point with band energies (8 atoms, 48 k-points, bands at 98 k-points): 7 s on 16 vCPUs (Intel Xeon).", "r²SCAN+rVV10 single point with band energies (8 atoms, 48 k-points, bands at 20 k-points): 12 s on 4 vCPUs (Intel Xeon).", "Together these used 7.8 vCPU-minutes."]}}